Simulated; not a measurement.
{"formula": "NiSc7I12", "space_group": "R-3", "property": "effective masses", "method": {"name": "r²SCAN+rVV10 without spin–orbit coupling or phonons, as the bare bands' conductivity masses, averaged over each edge's carriers at 300 K", "program": "The DFT code and BoltzTraP2 26.3.1", "known_error": "We have no test on magnets or on bands as narrow as its holes', whose masses depend strongly on the functional, and whose real carriers often hop as small polarons."}, "notes": ["A carrier's mass is the harmonic mean over directions.", "The distance to the next band is the least at one k-point, among the states within 0.1 eV of the edge.", "The masses are averaged over magnetic domains.", "The moments are held in their order, which a real crystal may have lost at 300 K. Another order, even of nearly the same energy, can halve or double a heavy mass.", "The remaining notes are on the crystal's structure and ground state.", "Without a U, the gap in r²SCAN+rVV10 of a compound with moments on an open d shell can be several times too narrow.", "r²SCAN+rVV10 can choose the wrong magnetic order, or give one to a crystal that really has none."], "caution": "Some of these results are doubtful; see the notes after them.", "structure": {"cell": {"a": 14.834, "c": 10.084}, "sites": [["Ni", "3a", 0, 0, 0], ["Sc", "3b", 0, 0, 0.5], ["Sc", "18f", 0.0432, 0.1525, 0.8606], ["I", "18f", 0.0225, 0.5865, 0.6621], ["I", "18f", 0.0527, 0.1822, 0.3344]], "relaxed_in": "r²SCAN+rVV10", "starting_structure": "a calculated one from the Materials Cloud three-dimensional crystals database, as copied in the data set Massive Atomic Diversity"}, "values": {"electron_mass_mₑ": 1.6, "electron_masses_by_direction_mₑ": {"in the ab plane": 1.8, "along c": 1.4}, "electron_density_of_states_mass_mₑ": 2.5, "effective_density_of_conduction_states_at_300_K_per_cm3": 9.9e+19, "distance_to_the_next_conduction_band_of_its_spin_eV": 0.01, "hole_mass_mₑ": 8.4, "hole_masses_by_direction_mₑ": {"in the ab plane": 7.3, "along c": 12}, "hole_density_of_states_mass_mₑ": 4.2, "effective_density_of_valence_states_at_300_K_per_cm3": 2.2e+20, "distance_to_the_next_valence_band_of_its_spin_eV": 0.43}, "ground_state": {"method": "r²SCAN+rVV10", "program": "dft", "energy_above_hull_meV_per_atom": 0, "magnetic_order": "antiferromagnetic", "kind_of_order_is_decided_in_this_method": false}, "notes_on_the_results": {"notes": ["The gap of these bands, 0.28 eV, is well under HSE06's, 0.93, so their edges may be other states than the real ones, or have other shapes.", "The magnetic cell is twice as large as the crystal's primitive cell. That folds the bands, so the next band can be the same one, brought from another wavevector.", "The remaining notes are on the crystal's structure and ground state.", "The magnetic order is undecided, since the lowest states are too close to rank with confidence. The spins lie 9.2 Å or more apart and hardly couple, so they would be paramagnetic at all but the lowest temperatures.", "The ground state's band edges weren't searched for again with spin–orbit coupling, so its gap with that may be too wide."]}, "run_times": {"this_property": ["r²SCAN+rVV10 single point with band energies, 6 runs (40 atoms, 32 k-points, spin-polarised): from 2.5 min (bands at 26 k-points) to 16 min (bands at 320 k-points) on 16 vCPUs (AMD EPYC), summing to 55 min.", "BoltzTraP2, band interpolation and Boltzmann transport (40 atoms, 18 bands, 507 irreducible k-points): 11 s on 4 vCPUs (AMD EPYC).", "Together these used 15 vCPU-hours."]}}